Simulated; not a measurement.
{"formula": "KCuSbBr6", "space_group": "C2", "property": "effective masses", "method": {"name": "r²SCAN+rVV10 without spin–orbit coupling or phonons, as the bare bands' conductivity masses, averaged over each edge's carriers at 300 K", "program": "The DFT code and BoltzTraP2 26.3.1"}, "notes": ["A carrier's mass is the harmonic mean over directions.", "The distance to the next band is the least at one k-point, among the states within 0.1 eV of the edge.", "Spin–orbit coupling on its heavy atoms can change the masses markedly.", "The moments are held in their order, which a real crystal may have lost at 300 K. Another order, even of nearly the same energy, can halve or double a heavy mass.", "The remaining notes are on the crystal's structure and ground state.", "r²SCAN binds monovalent Cu in halides too weakly against divalent Cu and the metal, by 0.3 to 0.5 eV for each Cu atom in our tests against measurement. So it makes the real CuCl, CuBr and CuI unstable, and halides with less Cu too stable.", "Without a U, the gap in r²SCAN+rVV10 of a compound with moments on an open d shell can be several times too narrow.", "r²SCAN+rVV10 can choose the wrong magnetic order, or give one to a crystal that really has none."], "caution": "Some of these results are doubtful; see the notes after them.", "structure": {"cell": {"a": 7.323, "b": 11.773, "c": 6.864, "beta": 95.63}, "sites": [["K", "2a", 0, 0, 0], ["Cu", "2b", 0, 0.3161, 0.5], ["Sb", "2b", 0, 0.6594, 0.5], ["Br", "4c", 0.1183, 0.4594, 0.7357], ["Br", "4c", 0.183, 0.8011, 0.7544], ["Br", "4c", 0.1757, 0.1696, 0.6948]], "relaxed_in": "r²SCAN+rVV10", "starting_structure": "a calculated one from the Alexandria database"}, "values": {"electron_mass_mₑ": 7.8, "electron_masses_by_direction_mₑ": {"at 19° from [101]": 6.3, "along b": 6.8, "at 21° from c": 12}, "electron_density_of_states_mass_mₑ": 4.4, "effective_density_of_conduction_states_at_300_K_per_cm3": 2.3e+20, "distance_to_the_next_conduction_band_of_its_spin_eV": 2.49, "hole_mass_mₑ": 2.4, "hole_masses_by_direction_mₑ": {"at 6° from [101]": 1.5, "along b": 2.2, "at 3° from [10−1]": 7.9}, "hole_density_of_states_mass_mₑ": 2.6, "effective_density_of_valence_states_at_300_K_per_cm3": 1e+20, "distance_to_the_next_valence_band_of_its_spin_eV": 0.05}, "ground_state": {"method": "r²SCAN+rVV10", "program": "dft", "energy_above_hull_meV_per_atom": 60, "magnetic_order": "antiferromagnetic", "kind_of_order_is_decided_in_this_method": false}, "notes_on_the_results": {"notes": ["The gap of these bands, 0.45 eV, is well under HSE06's, 1.37, but HSE06 can overstate the gaps of such compounds, so either may be the nearer.", "The magnetic cell is twice as large as the crystal's primitive cell. That folds the bands, so the next band can be the same one, brought from another wavevector.", "The remaining notes are on the crystal's structure and ground state.", "The magnetic order is undecided, since the lowest states are too close to rank with confidence.", "The gap depends on the order: in r²SCAN+rVV10 and on the same k-points, another state, with a net moment of 1.0 μB per formula unit, has a gap that is 0.12 eV narrower."], "on_the_method": {"known_error": "We have no test on magnets or on bands as narrow as its electrons', whose masses depend strongly on the functional, and whose real carriers often hop as small polarons."}}, "run_times": {"this_property": ["r²SCAN+rVV10 single point with band energies, 6 runs (18 atoms, 64 k-points, spin-polarised): from 39 s (bands at 32 k-points) to 3.4 min (bands at 320 k-points) on 16 vCPUs (Intel Xeon), summing to 12 min.", "BoltzTraP2, band interpolation and Boltzmann transport (18 atoms, 6 bands, 583 irreducible k-points): 12 s on 4 vCPUs (AMD EPYC).", "Together these used 3.2 vCPU-hours."]}}